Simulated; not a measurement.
{"formula": "BiScS3", "space_group": "R3c", "property": "Pockels effect", "method": {"name": "r²SCAN perturbation theory for χ⁽²⁾, the Raman tensors, the Born charges and the vibrations at Γ, in a clamped cell at 0 K and at low optical frequency", "program": "The DFT code, with our own scripts for combining those by Veithen, Gonze and Ghosez's formula", "known_error": "In our tests on ten bulk crystals with gaps over 1.5 eV in r²SCAN, a main entry was typically 16% from the measured one and 0.6 to 1.3 times it, but three or four times off against films of AlN and GaN, and other entries were rougher."}, "notes": ["r is in Voigt's notation, with x along a and z along c. Symmetry gives the entries that aren't listed, and all change sign in the inverted crystal.", "Each largest value is over all polarisations of the light and directions of the field. The field's sense, which isn't given, is the one that makes r positive, and its parts' signs follow that.", "A field E changes the refractive index n by −n³rE/2.", "If spin–orbit coupling, which this response leaves out, makes the real gap narrower than r²SCAN's is without it, the electrons' response is probably larger.", "Where a cation has a lone pair, as Pb, Bi and Sn can, r²SCAN can greatly overstate the polar distortion, as it did in PbTiO₃ and Sn₂P₂S₆.", "The tests that give the known error had no compound of Bi.", "The remaining notes are on the crystal's structure and ground state.", "Without spin–orbit coupling, the gap in r²SCAN of a compound of Pb, Bi or Po can be far wider than the real one, as it is in PbTe and Bi₂Te₃.", "With spin–orbit coupling a gap in r²SCAN is usually too narrow, so it needn't be nearer the real one than the gap without."], "values": {"largest_r_pm_per_V": 7.93, "largest_n3r_pm_per_V": 226, "largest_n3r_over_the_permittivity_along_the_field_pm_per_V": 6.01, "of_the_largest_r": {"light_polarised": "at θ = 62° from z and φ = −30° from x", "field": "at θ = 49° from z and φ = −30° from x", "electrons_part_pm_per_V": 0.01, "ions_part_pm_per_V": 7.93, "clamped_permittivity_along_the_field": 38.7, "vibrations_that_give_most": [{"frequency_cm-1": 50, "part_pm_per_V": 5.12, "kinetic_energy": "82% on Bi"}, {"frequency_cm-1": 98, "part_pm_per_V": 1.85, "kinetic_energy": "38% on Bi, 32% on S and 30% on Sc"}, {"frequency_cm-1": 173, "part_pm_per_V": 1.58, "kinetic_energy": "62% on S and 36% on Sc"}]}, "of_the_largest_n3r_over_the_permittivity": {"light_polarised": "at θ = 66° from z and φ = −30° from x", "field": "at θ = 36° from z and φ = −30° from x", "refractive_index": 3.057, "r_pm_per_V": 7.7, "electrons_part_pm_per_V": 0.0, "ions_part_pm_per_V": 7.7, "clamped_permittivity_along_the_field": 36.6, "vibrations_that_give_most": [{"frequency_cm-1": 50, "part_pm_per_V": 3.93, "kinetic_energy": "82% on Bi"}, {"frequency_cm-1": 98, "part_pm_per_V": 2.39, "kinetic_energy": "38% on Bi, 32% on S and 30% on Sc"}]}, "r_pm_per_V": {"r13": 5.29, "r33": 4.87, "r22": 4.2, "r51": 3.28}, "electrons_parts_pm_per_V": {"r13": -0.04, "r33": 0.42, "r22": -0.01, "r51": -0.04}, "ions_parts_pm_per_V": {"r13": 5.33, "r33": 4.45, "r22": 4.21, "r51": 3.32}, "refractive_indices_for_light_polarised": {"across c": 3.073, "along c": 2.975}}, "structure": {"cell": {"a": 6.83, "c": 17.834}, "sites": [["Bi", "6a", 0, 0, 0], ["Sc", "6a", 0, 0, 0.1996], ["S", "18b", 0.0614, 0.3481, 0.2727]], "relaxed_in": "r²SCAN", "starting_structure": "a calculated one, made by putting other elements into a structure from the Materials Project or the Crystallography Open Database and relaxing it with the learned potential PET-OMat"}, "ground_state": {"method": "r²SCAN", "program": "dft", "energy_above_hull_meV_per_atom": 38, "magnetic_order": "none"}, "notes_on_the_results": {"notes": ["The electrons' response keeps r²SCAN's own gap, which is about 1.9 eV on its k-mesh, though a mesh can miss the band edges. The cell is clamped, as above its acoustic resonances, so the part that a piezoelectric strain adds is left out.", "The product n³r is largest for about the same light and field as r."]}, "run_times": {"this_property": ["r²SCAN DFPT Raman tensors and χ⁽²⁾ with their ground state (10 atoms, 4×4×4 k-mesh, 5×5×5 k-mesh for the density and further k-points of its own for the field's response): 73 s on 16 vCPUs (AMD EPYC).", "r²SCAN DFPT Γ-point phonons, permittivity and Born charges with their ground state (10 atoms, 4×4×4 k-mesh, further k-points of its own for the field's response): 31 s on 16 vCPUs (AMD EPYC).", "Together these used 28 vCPU-minutes."]}}